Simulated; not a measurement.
{"formula": "Ca2Al2Hf2O9", "space_group": "Pbcn", "property": "point defect", "of": {"defect": "Si on Al's site"}, "method": {"name": "r²SCAN supercell at one k-point, searched from several starting structures in PBEsol, relaxed in VASP, given its energies by single points in our DFT code, corrected for its size, and set against HSE06's band edges", "program": "VASP 6.6.1 for the supercells' structures, with our DFT code for their energies, our DFT code for the band edges and the permittivity, and pydefect 0.10.1 for the correction", "known_error": "Twenty donors' levels were 0.15 eV from measured ones on average, but the seven deeper than 0.1 eV were 0.4 off and the worst 1.4; formation energies were 0.5 eV off for Schottky and Frenkel pairs, nearly all in halides, and a like calculation of neutral oxygen vacancies was 0.8 eV off. All those tests but the oxygen vacancies' had VASP's energies for the supercells, and not our DFT code's. The cells weren't relaxed again in our DFT code, which would usually change the energies only slightly. A capture's relaxation and emission peak are more sensitive to that."}, "notes": ["Charges from +1 to −1 were calculated, in a supercell of 120 atoms whose images lie 10.6 Å apart. There, at one mean-value k-point, away from Γ, VASP relaxed eleven defect structures with PBEsol, and then, with r²SCAN, the best at each charge that the defect held. A relaxation stops, often at its first step in the second functional, once it is predicted to gain under 4 meV more in the first or 8 meV in the second, and that gain is counted. One that runs out of steps may have up to 50 meV left. The size correction (after Kumagai and Oba) uses a static permittivity of 10.1 to 13.8 by axis.", "The remaining notes are on the crystal's structure and ground state.", "The gap in r²SCAN is typically 20 to 30% too narrow, by our tests."], "caution": "Some of these results are doubtful; see the notes after them.", "structure": {"cell": {"a": 9.074, "b": 5.53, "c": 14.904}, "sites": [["Ca", "8d", 0.0643, 0.1392, 0.1442], ["Al", "8d", 0.1586, 0.3073, 0.528], ["Hf", "8d", 0.1537, 0.3587, 0.8326], ["O", "4c", 0, 0.4816, 0.25], ["O", "8d", 0.0125, 0.2318, 0.9266], ["O", "8d", 0.1636, 0.3108, 0.4095], ["O", "8d", 0.1645, 0.0309, 0.7724], ["O", "8d", 0.2279, 0.4227, 0.0723]], "relaxed_in": "r²SCAN", "starting_structure": "a guess, made by putting other elements into another crystal's structure, and relaxing or resizing it with learned potentials"}, "values": {"host_band_gap_eV": 6.84, "stable_charges": [1, 0, -1], "transition_levels": [{"charges": "+1/0", "above_valence_band_eV": 5.67, "below_conduction_band_eV": 1.17, "kind": "electron localised at the defect"}, {"charges": "0/-1", "above_valence_band_eV": null, "below_conduction_band_eV": null}], "formation_energy_with_fermi_level_at_valence_band_top_eV": {"+1": -4.27, "0": 1.4, "-1": 8.21}, "formation_energy_with_fermi_level_in_mid_gap_eV": -0.85, "growth_for_these_energies": {"favours_the_defect": "most", "chemical_potentials_from_elements_at_0_K_eV": {"Si": 0.0, "Al": -1.12}, "in_equilibrium_with": ["elemental Si", "solid CaHfO₃ from the Materials Project", "solid HfO₂ from the Materials Project", "solid Ca₃Al₂Si₃O₁₂ from the Materials Project"]}, "unpaired_electrons": {"+1": 0, "0": 1, "-1": 0}, "capture_of_a_carrier": {"charge_before": 0, "captures": "hole", "zero_phonon_line_eV": 5.67, "relaxation_energy_eV": 1.26, "mean_phonon_energy_meV": 66, "huang_rhys_factor": 19.1, "classical_barrier_to_nonradiative_capture_eV": 3.88, "emission_peak_if_radiative_eV": 4.42, "emission_width_at_300_K_eV": 0.73}}, "ground_state": {"method": "r²SCAN", "program": "our DFT code", "energy_above_hull_meV_per_atom": 0, "magnetic_order": "none"}, "notes_on_the_results": {"notes": ["Aligned by the mean electrostatic potential, HSE06's valence-band top lies 0.75 eV below r²SCAN's, and its conduction-band bottom 0.37 eV above r²SCAN's, whose gap is 5.72 eV with the supercell's settings. These values leave out spin–orbit coupling, which hardly changes the ground state's gap. Unless it is said below, a deep level stays put while those edges move, so its depth changes by that edge's shift.", "The formation energies and levels are from single points in our DFT code with r²SCAN, at the same k-point, on the structures that VASP relaxed: the perfect cell's and the defect's at charges of +1, 0 and −1, and also as the trapped electron distorts it. The elements' energies are our DFT code's too, as the chemical potentials are. The structures, the spins, the orbitals that decide which states count and the relaxation that follows a capture are VASP's. So are r²SCAN's own gap and band edges above, and the energy by which the perfect crystal traps a carrier, which therefore compares only roughly with the energies here.", "At the level (+1/0) the electron is localised on a pair of Hf that were 3.25 Å apart. Its energy is taken from the orbital that it fills, in the distorted cell with that orbital empty, since r²SCAN would spread it out, and moves with the conduction-band bottom from r²SCAN to HSE06. The level (0/−1) isn't settled, since if the localised electron comes out too deep, it comes out too near the conduction band. The crossing (+1/−1) doesn't depend on that, and lies 6.24 eV above the valence-band top.", "At a charge of +1, it has 4 O at 1.63 to 1.65 Å, where Al had 4 O at 1.76 Å. At a charge of −1, it has 4 O at 1.73 to 2.00 Å, where Al had 4 O at 1.76 Å, and lies 0.4 Å off the site, and one O atom has moved 0.8 Å off its site. At a charge of 0 the defect has the localised electron. It is shared by two Hf, which close from 3.25 to 3.02 Å and hold 40% and 38% of its orbital.", "At a charge of 0 the defect can capture a hole from the valence-band top, which frees 5.67 eV. The atoms then move, by 2.8 amu^½ Å in mass-weighted distance, and give 1.26 eV to phonons, so the emission peaks at 4.42 eV. Of that relaxation, 0.31 eV is the correction for the cell's size, mostly for the ions' polarisation beyond it. The motion and its forces are only those within the cell. By the forces that set off that motion, the phonons' mean energy is 66 meV, and so the Huang–Rhys factor is 19. That makes the band 0.68 eV wide at half its height in the cold, and 0.73 eV at 300 K. The two states' parabolas cross 3.9 eV up, which is the classical barrier to capture without light. Any error in HSE06's gap passes into these energies. Stiff modes rule the phonons' mean energy, so the Huang–Rhys factor is a lower bound. The hole is taken from its band's edge, though by this method it first traps itself in this crystal, by 0.85 eV, which would lower the zero-phonon line by as much. In our tests in GaN, this method's emission peaks were 0.15 to 0.9 eV too low.", "By this method an electron also traps itself in the perfect crystal, by 0.68 eV, so no more than the rest of its depth binds it to the defect.", "These numbers aren't settled, and are only for information. Counted from the valence-band top, the runs put the level (0/−1) at 6.81 eV.", "O₂ is taken as no richer than at 1000 K and 1 bar, and all else is at 0 K. With the Fermi level less than 4.27 eV above the valence-band top its energy is below zero, so it would form until it had pushed the Fermi level back.", "The charge 0 may not be stable, since its electron moves with a band edge that may lie far beyond HSE06's. Only the nearest neighbours are listed, so longer bonds may be left out. HSE06 often makes so wide a gap too narrow, by a few tenths of an eV or, in the widest, by over 2 eV, so levels may lie further from one edge or both than is given, and one just inside the true gap may be missed. The edges' error also passes into the formation energies of charged states, and of those with a shallow or localised carrier."]}, "run_times": {"this_property": ["Our DFT code, HSE06 single point with band energies (60 atoms, 8 k-points, bands at 2 k-points): 2.5 min on 32 vCPUs (AMD EPYC).", "Our DFT code, r²SCAN single point with band energies (60 atoms, 30 k-points, bands at 4 k-points): 24 s on 16 vCPUs (Intel Xeon).", "Our DFT code, r²SCAN DFPT Γ-point phonons, permittivity and Born charges with their ground state (60 atoms, 12 k-points, further k-points of its own for the field's response): 6.5 min on 16 vCPUs (Intel Xeon).", "pydefect, finite-size charge corrections, 19 runs: 2 to 5 s each on 4 vCPUs, summing to 56 s.", "Our DFT code, r²SCAN single point, 5 runs (120 atoms, 1 k-point): from 43 s to 5.7 min (spin-polarised) on 4 vCPUs (Intel Xeon), summing to 13 min.", "Our DFT code, r²SCAN single point with band energies (60 atoms, 30 k-points, bands at 12 k-points): 1.9 min on 4 vCPUs (Intel Xeon).", "Its runs, timed or not, include those on the perfect crystal, and any on an element, but not those behind its hull of competing phases."]}}